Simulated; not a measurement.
{"formula": "Y2NiGeO6", "space_group": "P2_1/c", "property": "electric field gradients and quadrupole couplings", "method": {"name": "r²SCAN+U (U = 2.4 eV on Ni)", "program": "our DFT code", "known_error": "In our tests on 74 crystals, none a known magnet or with a U, 83 quadrupole couplings lay typically 10% from the measured ones, but small ones can be far off, and in four salts with nearly degenerate d orbitals Fe's Mössbauer splittings were mostly 1.6 to 3 times too large."}, "notes": ["The gradients are for atoms at rest. Vzz is the tensor's principal value of largest size. A coupling is the size of eQVzz/h, for the isotope's tabulated quadrupole moment Q (Stone, IAEA, INDC(NDS)-0833, 2021). A site's number counts its element's sites in the structure's order.", "The gradient at Ni is less sure than the known error says. In our repeats of gradients over 0.3 × 10²¹ V/m² that passed our other checks, our DFT code's and VASP's sizes differed by over a quarter at 17 of 48 sites of Ni and 12 of 44 of Ir, against 4% of all others.", "The gradients are those of the magnetic state, whose order, uneven filling of the orbitals or slight distortion can give a site a gradient or an asymmetry that the structure's symmetry forbids. Where it makes a site's atoms differ, the largest is given. An NQR line leaves out the hyperfine field of that order, which would split it.", "The remaining notes are on the crystal's structure and ground state.", "In our tests on oxides of divalent Mn or Ni, the gap in r²SCAN with a U was mostly too narrow, by up to 1.8 eV.", "r²SCAN+U can choose the wrong magnetic order, or give one to a crystal that really has none."], "caution": "Some of these results are doubtful; see the notes after them.", "values": {"sites": {"Y": {"Vzz_1e21_V_per_m2": -7.58, "asymmetry": 0.28}, "Ni": {"Vzz_1e21_V_per_m2": 1.34, "asymmetry": 0.92, "isotope": "61Ni", "quadrupole_coupling_size_MHz": 5.25, "highest_NQR_line_MHz": 2.98}, "Ge": {"Vzz_1e21_V_per_m2": 1.87, "asymmetry": 0.52, "isotope": "73Ge", "quadrupole_coupling_size_MHz": 8.85, "highest_NQR_line_MHz": 1.44}, "O1": {"Vzz_1e21_V_per_m2": 7.06, "asymmetry": 0.25, "Vzz_axis": "towards a neighbouring Ge", "isotope": "17O", "quadrupole_coupling_size_MHz": 4.37, "highest_NQR_line_MHz": 1.3}, "O2": {"Vzz_1e21_V_per_m2": 7.17, "asymmetry": 0.27, "Vzz_axis": "towards a neighbouring Ge", "isotope": "17O", "quadrupole_coupling_size_MHz": 4.44, "highest_NQR_line_MHz": 1.31}, "O3": {"Vzz_1e21_V_per_m2": 7.19, "asymmetry": 0.22, "Vzz_axis": "towards a neighbouring Ge", "isotope": "17O", "quadrupole_coupling_size_MHz": 4.45, "highest_NQR_line_MHz": 1.32}}}, "structure": {"cell": {"a": 5.244, "b": 5.552, "c": 9.119, "beta": 124.53}, "sites": [["Y", "4e", 0.2302, 0.0696, 0.7492], ["Ni", "2a", 0, 0, 0], ["Ge", "2d", 0.5, 0, 0.5], ["O", "4e", 0.1539, 0.1842, 0.4486], ["O", "4e", 0.262, 0.7097, 0.4423], ["O", "4e", 0.3683, 0.0366, 0.2607]], "relaxed_in": "r²SCAN+U (U = 2.4 eV on Ni)", "starting_structure": "a calculated one from the Open Quantum Materials Database"}, "ground_state": {"method": "r²SCAN+U", "program": "our DFT code", "energy_above_hull_meV_per_atom": 0, "magnetic_order": "antiferromagnetic"}, "notes_on_the_results": {"notes": ["By Löwdin's projections, O1's p orbital along the axis of Vzz holds 1.60 electrons, and the two across it 1.74 each on average; O2's p orbital along the axis of Vzz holds 1.59 electrons, and the two across it 1.75 each on average; O3's p orbital along the axis of Vzz holds 1.59 electrons, and the two across it 1.74 each on average. These counts move charge from anions to cations, so they compare only between sites with like neighbours, and to about 0.03 electron. In our tests an imbalance of under 0.2 electron followed the gradient poorly.", "Where the asymmetry is near 1, Vzz's sign and axis say little."]}, "run_times": {"this_property": ["Our DFT code, r²SCAN+U single point with electric field gradients (40 atoms, 96 k-points, spin-polarised): 2.1 min on 16 vCPUs (AMD EPYC).", "Our DFT code, r²SCAN+U single point (40 atoms, 96 k-points, spin-polarised): 3.1 min on 16 vCPUs (AMD EPYC).", "Together these used 83 vCPU-minutes."]}}